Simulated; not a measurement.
{"formula": "Li3N", "space_group": "P6/mmm", "property": "how the gap and the moments change with volume and pressure", "method": {"name": "a calculation under pressure, starting from the crystal as relaxed in r²SCAN", "program": "VASP 6.6.1", "run_in": "r²SCAN", "as_run": ["VASP calculated the response to pressure, in r²SCAN."], "in_general": "The crystal is held at 2% less and more volume, or 1% if its gap is narrow, with its shape and atoms relaxed, in the ground state's own method and magnetic order. The gap is that method's own, and not a hybrid's. No slope counts where the two sides differ widely, as when another band edge or spin state takes over. Our DFT code or VASP gives each cell's forces, stress, moments and levels. Our DFT code relaxes the atoms, and our own scripts do so for VASP, whose stress they correct for its cutoff. They also choose the cells and take differences."}, "values": {"gap's_slope_with_the_logarithm_of_the_volume_in_eV": -2.83, "gap's_slope_with_pressure_in_meV_per_GPa": 50.9, "least_direct_gap's_slope_with_the_logarithm_of_the_volume_in_eV": -3.06, "growth_of_the_moments_for_1%_more_volume_in_%": null, "bulk_modulus_under_hydrostatic_pressure_in_GPa": 56}, "structure": {"cell": {"a": 3.613, "c": 3.861}, "sites": [["Li", "1a", 0, 0, 0], ["Li", "2d", "1/3", "2/3", 0.5], ["N", "1b", 0, 0, 0.5]], "relaxed_in": "r²SCAN", "starting_structure": "a measured one from the Crystallography Open Database"}, "notes_on_the_results": {"notes": ["VASP calculated the response to pressure, in r²SCAN.", "Under pressure: with 2% less and more volume (steps of 0.02 in ln V), and the shape and atoms relaxed, the pressure changes by +1.17 and −1.05 GPa, which is a bulk modulus of 55.6 GPa. Each 1% of volume changes a by 0.33% and c by 0.33%.", "The r²SCAN gap changes by +57 meV when squeezed and by −56 meV when stretched, so dE/d ln V is −2.83 eV and dE/dP is 50.9 meV per GPa.", "The least direct gap changes by +62 meV when squeezed and by −60 meV when stretched, so its dE/d ln V is −3.06 eV and its dE/dP is 55.1 meV per GPa."]}, "run_times": {"this_calculation": ["The learned potential PET-OMat, finite-difference Hessian to precondition DFT's relaxation, 7 runs (4 atoms): 1 s each on 4 vCPUs (Intel Xeon), summing to 7 s.", "VASP, r²SCAN relaxation in a fixed cell, 7 runs (4 atoms, 10×10×10 k-mesh, 1 step): 36 to 45 s each on 4 vCPUs (AMD EPYC), summing to 4.8 min.", "VASP, r²SCAN single point with band energies, 3 runs (4 atoms, 294 k-points, bands at 58 k-points): 37 to 42 s each on 4 vCPUs (AMD EPYC), summing to 2.0 min.", "Together these used 28 vCPU-minutes."]}}